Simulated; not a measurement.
{"formula": "Rb3AcPu2O9", "space_group": "C2", "property": "magnetic ordering temperature, exchange couplings and magnons", "method": {"name": "r²SCAN+U (U = 1 eV on Pu) fit to collinear orders' energies, with a classical Monte Carlo", "program": "The DFT code and UppASD 6.0.2", "known_error": "Our tests had too few crystals with such spins to give its error."}, "notes": ["The couplings are from the energies of collinear orders, with the relaxed crystal held. 19 runs were made, in cells of up to 30 atoms. The k-meshes have 18 to 36 points.", "The Curie–Weiss temperature is much rougher than an ordering temperature, and can have the wrong sign where couplings compete.", "With the same couplings, quantum spins S would have mean-field and Curie–Weiss temperatures (S + 1)/S times as large as these classical ones.", "With a U the couplings and magnons may still be too strong. Classical spins order too low, which can hide that in the temperature.", "The remaining notes are on the crystal's structure and ground state.", "An order of f orbitals can distort a crystal far more here than it really does.", "With spin–orbit coupling a gap in r²SCAN+U is usually too narrow, so it needn't be nearer the real one than the gap without.", "r²SCAN+U can choose the wrong magnetic order, or give one to a crystal that really has none."], "caution": "Some of these results are doubtful; see the notes after them.", "values": {"neel_temperature_K": null}, "structure": {"cell": {"a": 10.849, "b": 6.288, "c": 7.68, "beta": 90.36}, "sites": [["Rb", "2a", 0, 0, 0], ["Rb", "4c", 0.1663, 0.4949, 0.6665], ["Ac", "2b", 0, 0.0007, 0.5], ["Pu", "4c", 0.1653, 0.4932, 0.1569], ["O", "2a", 0, 0.5072, 0], ["O", "4c", 0.0885, 0.2547, 0.3099], ["O", "4c", 0.0934, 0.7063, 0.3065], ["O", "4c", 0.1807, 0.9876, 0.6937], ["O", "4c", 0.2411, 0.2802, 0.0034]], "relaxed_in": "r²SCAN+U (U = 1 eV on Pu)", "starting_structure": "a calculated one from the Alexandria database"}, "ground_state": {"method": "r²SCAN+U", "program": "dft", "energy_above_hull_meV_per_atom": 56, "magnetic_order": "antiferromagnetic"}, "notes_on_the_results": {"notes": ["The fit is too poor for any of the figures below to be given as a value. Such a misfit comes from couplings of more than two spins, from orbitals that are filled differently in different orders, or from longer couplings than could be fitted.", "They are fitted to E = −Σ J e·e over pairs of unit vectors, so a positive J favours parallel spins. There are 7 couplings, out to 6.4 Å, which take in those of longer bonds. Of the couplings, 5 are too small to tell from none, and taken as none. The fit misses the energies by 1.0 meV per spin, where those energies span 14 meV per spin. The spins are Pu 2.0 μB, by the orders' net moments. Spin–orbit coupling is left out, and the functional describes the f moments of Pu badly, so what follows may be far from the truth.", "The chief couplings in meV, each with the first atom's number of such neighbours and how their spins lie: Pu–Pu −8.8 (1 at 4.31 Å, opposed), −2.0 (2 at 4.37 Å, opposed).", "All of one atom's couplings add up to: Pu +12.8 meV. In such a sum each counts as positive where it favours this order. In the model, parallel spins lie 13 meV per spin above this order, with the structure held.", "In the model this order is stable against every small turn, so no spiral, canting or other order lies lower.", "In a classical Monte Carlo (UppASD) it orders at 12 K, against 50 K in mean field. In one direction its order has next to no stiffness, since its layers or chains are hardly coupled or since couplings cancel, and a lone layer or chain of such spins never quite orders. So the Monte Carlo's figure is only an estimate: the temperature at which the order spreads across the finite sample that was simulated, or across one of its layers. Whether and where the real crystal orders would depend on its anisotropy and on quantum fluctuations, which are left out. The Curie–Weiss temperature is −50 K for these classical spins.", "Magnons, by UppASD's linear spin-wave theory without anisotropy: their band is 12 meV wide, and long waves travel at 4.9 km/s in the fastest direction. The long waves' speed in the slowest direction couldn't be settled.", "The remaining notes are on the crystal's structure and ground state.", "The crystal's relaxation began in space group P-3m1 with 15 atoms in the primitive cell, and didn't keep that symmetry.", "The ground state's moments on plutonium are the spins alone, without the orbital moments that spin–orbit coupling brings. The real moments on plutonium, and their order, may be quite different, or they may vanish."]}, "run_times": {"this_property": ["r²SCAN+U single point, 2 runs (15 atoms, 36 k-points, spin-polarised): 2.0 to 3.0 min each on 4 vCPUs (Intel Xeon).", "r²SCAN+U single point, 17 runs (30 atoms, spin-polarised): from 35 s (18 k-points) to 3.1 min (24 k-points) on 16 vCPUs (Intel Xeon), summing to 26 min.", "UppASD, classical Heisenberg Monte Carlo temperature scan with the model's ground state and spin waves (2 spins and 3 couplings per cell, supercells of some thousands of spins): 21 s on 16 vCPUs (Intel Xeon).", "Together these used 7.4 vCPU-hours."]}}